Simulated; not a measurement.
{"property": "hyperfine couplings of a paramagnetic defect, as ESR and ENDOR would see them", "host": "silicon", "formula": "Si", "defect": "Zn on a site of Si", "symbol": "Zn_Si", "charge": 0, "spin_S": "1", "method": "Every coupling is calculated by DFT, and not measured, in the plane-wave PAW program VASP 6.6.1 (a patched build), with the tensors as in Szász, Hornos, Marsman and Gali (Phys. Rev. B 88, 075202). Each is under its method's name: the screened hybrid HSE06; DD-PBE0, an unscreened hybrid with a share of 1/ε∞ = 0.089 of exact exchange (with ε∞ from HSE06 in our DFT code); the meta-GGA r²SCAN; or the GGA PBEsol. With less exact exchange a trapped carrier tends to spread further. The cell has 216 sites, on r²SCAN's lattice from our DFT code, with the Γ point alone, a cutoff of 400 eV and the PAW files Si_GW and Zn_GW. The starting structure and the spin came from an earlier search over sites, shapes and spins, in r²SCAN and HSE06 in our DFT code. HSE06 relaxed it at that spin, aiming at forces under 0.05 eV/Å. Each method was then made self-consistent at that one structure and spin, from HSE06's orbitals. To show the one k-point's error, which is probably smaller in the hybrids, PBEsol was also run on a 2×2×2 Monkhorst–Pack mesh. It leaves out the frozen core's polarisation at Si and Zn. No zero-field splitting is given, since this method can't give one for spins on heavier atoms or on separate anions. The calculation is scalar-relativistic, with no spin–orbit coupling, and so has no g shift and no orbital term. It has no vibrations either. Nuclear spins, moments and abundances are from EasySpin's table, after Stone (IAEA INDC(NDS)-0658 and 0650). For Zn the quadrupole moment is from Stone's later table (INDC(NDS)-0833).", "lab_check": "For nuclei other than transition-metal guests' own, the method passed its check against 73 measured couplings of 45 centres: HSE06's median error in a coupling's size was 7%, with 65 within 30%. DD-PBE0's was 7%, r²SCAN's 10% and PBEsol's 19%. HSE06's median error in 16 measured quadrupole couplings' sizes was 8%, and 58 of 71 centres had the point group of their source's model. Signs weren't checked, and many of the measured values were read from abstracts or from others' tables. Another 8 measured centres have no finished calculation.", "known_error": "In tests in HSE06 on a few centres, the largest coupling of the atom with the most spin changed by up to 7% in a cell twice as large (5 centres, in SiC, AlN, Si₃N₄ and HfO₂), by up to 3% with a higher cutoff and finer grids (9 centres), and by under 1% when relaxed further (10). In the first two of those tests, weaker couplings changed by up to 11% and 6%. All of those were at the Γ point. For five more centres in smaller cells of InGaZnO₄, In₂O₃ and ZnO, three of them at a mean-value point, the higher cutoff and finer grids changed none by over 4%. In narrower gaps the spin reaches further, and the errors are larger: for Se⁺ in Si, in PBEsol, 512 sites on a mesh changed the nearest Si's coupling by about 20%, and a weaker one by over a factor of two. Each PAW file was tested on a few small radicals or free ions, against all-electron X2C in PySCF in the same functional, with the coupling's operator by our own code. Each isotope below has VASP's error in a for the worst test with s-like spin, and for the worst with pure p or d spin, whose a comes from polarisation alone, where there was such a test. Those errors are percentages of the all-electron HSE06 value, and a positive one lies on the side away from zero. With p or d spin, much of r²SCAN's and PBEsol's difference from HSE06 in a is this error in the core's treatment, so b and the atoms' spins compare the functionals more fairly. The field gradients weren't tested in that way. Quadrupole couplings of B, Zn, Ga, Ge and In may be somewhat off. Searching 61 defects again, with three times the random moves, found a lower state at 7 of their 183 stable charges (4%).", "definitions": "Couplings are for H = S·A·I, with the state's whole spin S, and include the sign of the isotope's magnetic moment. The isotropic part a is the contact term. The axial part b is half of the dipolar principal value of largest size, so an axial tensor has a + 2b along its axis and a − b across it. At g = 2, 28.0 MHz splits a line by 1 mT. Vzz is the electric field gradient's principal value of largest size, and η is |Vxx − Vyy|/|Vzz|. In the methods other than HSE06, b and Vzz are from the principal values whose axes lie nearest to HSE06's. An atom's spin is the net spin, in electrons, of all the space that is nearer to it than to any other atom, so a vacancy's is shared among its neighbours. The parts by angular momentum are those within its PAW sphere, which misses much of a diffuse orbital and can take in some of a neighbour's. Places are in Å from the defect's middle. They and the axes are in the Cartesian frame of the primitive cell below. A small v is a vacancy.", "notes": ["Another state, with S = 0, was relaxed too, and in HSE06 lies 0.10 eV above this one, which is too close to tell which is the ground state.", "In PBEsol the largest coupling of the atom with the most spin differs between the one k-point and the mesh by 28% of the larger, so the other methods' values may be rough too."], "structure_in_HSE06": {"in_words": "One Zn lies on a 4-fold site of Si, with 4 Si at 2.34 to 2.45 Å.", "atoms_as_element_x_y_z_spin": ["Zn 0.00 0.00 0.00 0.25", "Si -1.35 -1.35 1.35 0.01", "Si 1.46 1.47 1.31 0.24", "Si 1.46 -1.31 -1.47 0.24", "Si -1.31 1.47 -1.47 0.24"]}, "spin_on_all_atoms_by_element": {"HSE06": {"Si": 1.75, "Zn": 0.25}, "DD-PBE0": {"Si": 1.79, "Zn": 0.21}, "r²SCAN": {"Si": 1.79, "Zn": 0.21}, "PBEsol": {"Si": 1.83, "Zn": 0.17}, "PBEsol on the mesh": {"Si": 1.81, "Zn": 0.19}}, "isotopes": {"⁶⁷Zn": {"I": "5/2", "γ/2π_MHz/T": 2.669, "Q_barn": 0.122, "natural_abundance_percent": 4.1, "tests_on_radicals": {"with s-like spin": {"all_electron_a_in_HSE06_MHz": 577, "VASP's_error_percent": {"HSE06": -2, "r²SCAN": -1, "PBEsol": 0}}, "VASP's_error_in_b_in_HSE06_percent": 3}}, "²⁹Si": {"I": "1/2", "γ/2π_MHz/T": -8.465, "natural_abundance_percent": 4.6832, "tests_on_radicals": {"with s-like spin": {"all_electron_a_in_HSE06_MHz": -416, "VASP's_error_percent": {"HSE06": 1, "r²SCAN": -5, "PBEsol": 2}}, "with pure p spin": {"all_electron_a_in_HSE06_MHz": -145, "VASP's_error_percent": {"HSE06": 3, "r²SCAN": -15, "PBEsol": 8}}, "VASP's_error_in_b_in_HSE06_percent": -1}}}, "about_the_shells": "No symmetry was imposed on the runs. The approximate point group has those of the crystal's operations that keep the nearby atoms within 0.07 Å (0.2 Å in a flexible network, if its bonds match), and the main spins and their couplings within 15%, in HSE06 or on a mesh if one was run. Spins and tensors are averaged over it, since the supercell and its k-point often have less symmetry than the defect. Where they split like nuclei by more than that, the group found is too low. A shell is the nuclei of one element that lie about as far from the defect's middle and whose principal values match within about 5% of the largest, by symmetry or by chance. Its values are their mean, and its place, neighbours and axis are those of one of them. Only the defect's own atoms, those with the most spin and the most strongly coupled are given, and none that lies nearly as close to the defect's image in the next cell. The values are for one frozen structure, whose spin can be gathered on fewer atoms than ESR finds. A real centre that hops or tunnels between like distortions shows their average, and one on another of the host's sites may differ.", "approximate_point_group": "C3v", "shells": [{"nucleus": "⁶⁷Zn", "count": 1, "role": "the defect's own and the one with the most spin in HSE06", "caution": "Some of these results are doubtful; see the notes after them.", "place_Å": "0.00 0.00 0.00", "neighbours": "4 Si at 2.34 to 2.45 Å", "spin_on_each_atom": {"HSE06": 0.248, "DD-PBE0": 0.21, "r²SCAN": 0.207, "PBEsol": 0.173, "PBEsol on the mesh": 0.192}, "spin_in_its_sphere_in_HSE06": {"s": -0.005, "p": 0.117, "d": 0.017}, "isotropic_a_MHz": {"HSE06": -19.0, "DD-PBE0": -12.6, "r²SCAN": -13.1, "PBEsol": -4.49, "PBEsol on the mesh": -5.04}, "axial_b_MHz": {"HSE06": -5.19, "DD-PBE0": -4.42, "r²SCAN": -4.41, "PBEsol": -3.58, "PBEsol on the mesh": -1.7}, "principal_values_in_HSE06_MHz": [-29.4, -13.8, -13.8], "axis_of_b_in_HSE06": "0.58 0.58 -0.58", "quadrupole_coupling_eQVzz/h_MHz": {"HSE06": -25.7, "DD-PBE0": -22.4, "r²SCAN": -22.2, "PBEsol": -18.9, "PBEsol on the mesh": -12.3}, "η_in_HSE06": 0.0, "notes_on_the_results": {"caution": ["Between the one k-point and the mesh, PBEsol differs by over a third in this shell's quadrupole coupling, so every method is rough there."]}}, {"nucleus": "²⁹Si", "count": 3, "place_Å": "-1.31 1.47 -1.47", "from_the_nearest_atom_with_the_most_spin_Å": 2.45, "neighbours": "3 Si at 2.33 to 2.35 Å and 1 Zn at 2.45 Å", "spin_on_each_atom": {"HSE06": 0.24, "DD-PBE0": 0.2, "r²SCAN": 0.199, "PBEsol": 0.161, "PBEsol on the mesh": 0.152}, "spin_in_its_sphere_in_HSE06": {"s": 0.011, "p": 0.098, "d": 0.003}, "isotropic_a_MHz": {"HSE06": -39.7, "DD-PBE0": -31.5, "r²SCAN": -38.7, "PBEsol": -27.9, "PBEsol on the mesh": -24.5}, "axial_b_MHz": {"HSE06": -15.6, "DD-PBE0": -12.7, "r²SCAN": -12.6, "PBEsol": -9.72, "PBEsol on the mesh": -8.94}, "principal_values_in_HSE06_MHz": [-70.9, -24.5, -23.6], "axis_of_b_in_HSE06": "0.64 -0.55 0.55"}, {"nucleus": "²⁹Si", "count": 1, "caution": "Some of these results are doubtful; see the notes after them.", "place_Å": "-1.35 -1.35 1.35", "from_the_nearest_atom_with_the_most_spin_Å": 2.34, "neighbours": "1 Zn at 2.34 Å and 3 Si at 2.34 Å", "spin_on_each_atom": {"HSE06": 0.01, "DD-PBE0": 0.015, "r²SCAN": 0.011, "PBEsol": 0.019, "PBEsol on the mesh": 0.068}, "spin_in_its_sphere_in_HSE06": {"s": -0.002, "p": 0.001, "d": 0.004}, "isotropic_a_MHz": {"HSE06": 11.1, "DD-PBE0": 8.38, "r²SCAN": 6.71, "PBEsol": 5.59, "PBEsol on the mesh": -4.66}, "axial_b_MHz": {"HSE06": 0.71, "DD-PBE0": 0.71, "r²SCAN": 0.77, "PBEsol": 0.69, "PBEsol on the mesh": -3.33}, "principal_values_in_HSE06_MHz": [12.5, 10.4, 10.4], "axis_of_b_in_HSE06": "0.58 0.58 -0.58", "notes_on_the_results": {"caution": ["Between the one k-point and the mesh, PBEsol differs by over a third in this shell's largest hyperfine coupling, so every method is rough there."]}}, {"nucleus": "²⁹Si", "count": 6, "place_Å": "-4.03 1.41 -4.13", "from_the_nearest_atom_with_the_most_spin_Å": 5.94, "neighbours": "4 Si at 2.36 to 2.37 Å", "spin_on_each_atom": {"HSE06": 0.033, "DD-PBE0": 0.032, "r²SCAN": 0.032, "PBEsol": 0.029, "PBEsol on the mesh": 0.026}, "spin_in_its_sphere_in_HSE06": {"s": 0.002, "p": 0.015, "d": 0.001}, "isotropic_a_MHz": {"HSE06": -5.81, "DD-PBE0": -4.93, "r²SCAN": -7.19, "PBEsol": -4.88, "PBEsol on the mesh": -4.72}, "axial_b_MHz": {"HSE06": -2.44, "DD-PBE0": -2.23, "r²SCAN": -2.23, "PBEsol": -1.93, "PBEsol on the mesh": -1.67}, "principal_values_in_HSE06_MHz": [-10.7, -3.45, -3.29], "axis_of_b_in_HSE06": "0.64 -0.47 0.61"}, {"nucleus": "²⁹Si", "count": 3, "place_Å": "4.15 4.15 1.31", "from_the_nearest_atom_with_the_most_spin_Å": 6.01, "neighbours": "4 Si at 2.35 to 2.36 Å", "spin_on_each_atom": {"HSE06": 0.022, "DD-PBE0": 0.021, "r²SCAN": 0.022, "PBEsol": 0.02, "PBEsol on the mesh": 0.021}, "spin_in_its_sphere_in_HSE06": {"s": 0.001, "p": 0.01, "d": 0.001}, "isotropic_a_MHz": {"HSE06": -3.78, "DD-PBE0": -3.28, "r²SCAN": -4.84, "PBEsol": -3.3, "PBEsol on the mesh": -3.05}, "axial_b_MHz": {"HSE06": -1.72, "DD-PBE0": -1.62, "r²SCAN": -1.63, "PBEsol": -1.43, "PBEsol on the mesh": -1.43}, "principal_values_in_HSE06_MHz": [-7.23, -2.11, -2.0], "axis_of_b_in_HSE06": "0.58 0.58 0.57"}, {"nucleus": "²⁹Si", "count": 6, "place_Å": "-2.67 2.76 -0.04", "from_the_nearest_atom_with_the_most_spin_Å": 3.84, "neighbours": "4 Si at 2.35 to 2.37 Å", "spin_on_each_atom": {"HSE06": 0.037, "DD-PBE0": 0.036, "r²SCAN": 0.034, "PBEsol": 0.034, "PBEsol on the mesh": 0.03}, "spin_in_its_sphere_in_HSE06": {"s": 0.001, "p": 0.013, "d": 0.003}, "isotropic_a_MHz": {"HSE06": -1.53, "DD-PBE0": -1.47, "r²SCAN": -3.67, "PBEsol": -2.15, "PBEsol on the mesh": -2.51}, "axial_b_MHz": {"HSE06": -2.28, "DD-PBE0": -2.06, "r²SCAN": -2.01, "PBEsol": -1.79, "PBEsol on the mesh": -1.42}, "principal_values_in_HSE06_MHz": [-6.1, 1.0, 0.5], "axis_of_b_in_HSE06": "0.68 -0.67 -0.30"}, {"nucleus": "²⁹Si", "count": 3, "place_Å": "0.01 -2.70 2.69", "from_the_nearest_atom_with_the_most_spin_Å": 3.81, "neighbours": "4 Si at 2.34 to 2.36 Å", "spin_on_each_atom": {"HSE06": 0.016, "DD-PBE0": 0.017, "r²SCAN": 0.018, "PBEsol": 0.017, "PBEsol on the mesh": 0.022}, "spin_in_its_sphere_in_HSE06": {"s": 0.001, "p": 0.008}, "isotropic_a_MHz": {"HSE06": -2.03, "DD-PBE0": -1.71, "r²SCAN": -3.34, "PBEsol": -1.87, "PBEsol on the mesh": -1.71}, "axial_b_MHz": {"HSE06": -1.24, "DD-PBE0": -1.23, "r²SCAN": -1.27, "PBEsol": -1.15, "PBEsol on the mesh": -1.07}, "principal_values_in_HSE06_MHz": [-4.51, -0.87, -0.72], "axis_of_b_in_HSE06": "0.62 -0.56 0.56"}, {"nucleus": "²⁹Si", "count": 3, "place_Å": "0.06 2.80 -2.80", "from_the_nearest_atom_with_the_most_spin_Å": 3.95, "neighbours": "4 Si at 2.33 to 2.36 Å", "spin_on_each_atom": {"HSE06": 0.01, "DD-PBE0": 0.012, "r²SCAN": 0.009, "PBEsol": 0.013, "PBEsol on the mesh": 0.02}, "spin_in_its_sphere_in_HSE06": {"s": -0.001, "p": 0.002, "d": 0.002}, "isotropic_a_MHz": {"HSE06": 3.33, "DD-PBE0": 2.47, "r²SCAN": 1.81, "PBEsol": 1.53, "PBEsol on the mesh": 0.47}, "axial_b_MHz": {"HSE06": -0.74, "DD-PBE0": -0.73, "r²SCAN": -0.7, "PBEsol": -0.67, "PBEsol on the mesh": -0.83}, "principal_values_in_HSE06_MHz": [4.5, 3.65, 1.85], "axis_of_b_in_HSE06": "0.33 -0.67 0.67"}], "agreement_between_methods": {"about": "Each is against HSE06. The overlap is 1 − Σ|s − s′|/Σ(|s| + |s′|) over all atoms, and is 1 where their spins are the same. The counts and the mean are over the shells above that have a principal value of 5 MHz or more in HSE06, and the mean is of the changes' sizes, in the principal value whose axis lies nearest to that of HSE06's largest.", "DD-PBE0": {"overlap_of_the_atoms'_spins": 0.91, "shells_with_the_same_sign_of_a": "6 of 6", "same_strongest_shell": true, "mean_change_in_the_largest_principal_value_percent": 16}, "r²SCAN": {"overlap_of_the_atoms'_spins": 0.9, "shells_with_the_same_sign_of_a": "6 of 6", "same_strongest_shell": true, "mean_change_in_the_largest_principal_value_percent": 19}, "PBEsol": {"overlap_of_the_atoms'_spins": 0.82, "shells_with_the_same_sign_of_a": "6 of 6", "same_strongest_shell": true, "mean_change_in_the_largest_principal_value_percent": 29}}, "host_crystal": {"space_group": "Fd-3m", "primitive_cell_Å": ["0.0000 2.7221 -2.7221", "-2.7221 -2.7221 0.0000", "0.0000 2.7221 2.7221"], "supercell_matrix": [[-3, -6, -3], [-3, 0, 3], [-3, 0, -3]], "nearest_image_Å": 16.3}, "run_times": ["a rough start in PBEsol or PBEsol+U, an HSE06 relaxation, and the couplings in HSE06 and then in the three other methods, and in PBEsol on a mesh, in VASP (216 atoms): 7,254 s on 32 vCPUs (AMD EPYC).", "a rough start in PBEsol or PBEsol+U and an HSE06 relaxation of the other state, in VASP (216 atoms): 3,145 s on 32 vCPUs (AMD EPYC)."]}